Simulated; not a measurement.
{"formula": "Ag4MnSb2S6", "space_group": "P2_1/c", "property": "orbital make-up of the electronic states", "method": {"name": "r²SCAN, with Löwdin's projections of the states", "program": "our DFT code", "known_error": "In our tests on 61 crystals, our DFT code and VASP agreed within 0.05 eV on a centre and 1 point on a share nine times in ten, but another choice of orbitals often changes a share by 10 to 60% of itself, and typically moves a centre by 0.1 eV, or by 0.3 for an early metal's d and 0.7 for a metal's p."}, "notes": ["Our DFT code projects the states on free atoms' orbitals, made orthogonal by Löwdin's method, and our own script averages over energy, so counts and shares are approximate.", "A shell's centre is the mean energy of the middle 80% of its filled states, over all its element's atoms, and its marks are the means around their 10% and 90% points. Its count includes its share of the bonds, so a formally empty shell has one too.", "Energies are from the valence-band top, and states are counted down to −12 eV, or −17 for Sb 5s, Sb 5p and S 3p. A shell may have gaps between its marks, so its centre is a mean and needn't be a level. Weight in a distant band can pull a mark far out, and the centre too.", "The shares of the highest filled and the lowest empty state are means over any states that are degenerate with them. Those within 0.3 eV can differ, since a flatter band nearby can outweigh that state.", "The rest of the states lies in shells that aren't named, such as most elements' outer s, or in no orbital, as between the atoms. Most metals' empty p shells aren't projected on, so their neighbours' counts and shares take in part of that weight.", "These states are calculated without spin–orbit coupling, which would split Sb 5p.", "The remaining notes are on the crystal's structure and ground state.", "r²SCAN can choose the wrong magnetic order, or give one to a crystal that really has none."], "caution": "The crystal's structure or ground state is in some doubt; see the notes after the results.", "structure": {"cell": {"a": 6.667, "b": 8.03, "c": 12.294, "beta": 120.91}, "sites": [["Ag", "4e", 0.2491, 0.2009, 0.3198], ["Ag", "4e", 0.2595, 0.5336, 0.022], ["Mn", "2a", 0, 0, 0], ["Sb", "4e", 0.3436, 0.6548, 0.3116], ["S", "4e", 0.101, 0.592, 0.7236], ["S", "4e", 0.2591, 0.2374, 0.6039], ["S", "4e", 0.3463, 0.6747, 0.514]], "relaxed_in": "r²SCAN", "starting_structure": "a measured one from the Crystallography Open Database"}, "values": {"filled_shells": {"Ag 4d": {"electrons_per_atom": 9.8, "centre_eV": -3.67, "lower_mark_eV": -4.9, "upper_mark_eV": -2.1}, "Mn 3d": {"electrons_per_atom": 5.3, "centre_eV": -2.73, "lower_mark_eV": -4.2, "upper_mark_eV": -0.8}, "Sb 5s": {"electrons_per_atom": 1.8, "centre_eV": -8.71, "lower_mark_eV": -14.1, "upper_mark_eV": -2.0}, "Sb 5p": {"electrons_per_atom": 2.5, "centre_eV": null, "lower_mark_eV": null, "upper_mark_eV": -1.3}, "S 3p": {"electrons_per_atom": 4.8, "centre_eV": -3.13, "lower_mark_eV": -5.8, "upper_mark_eV": -0.8}}, "shares_within_0.3_eV_of_the_valence_band_top_percent": {"S 3p": 61, "Mn 3d": 20, "Ag 4d": 10, "Sb 5p": 3, "Sb 5s": 2, "the rest": 5}, "shares_within_0.3_eV_of_the_conduction_band_bottom_percent": {"Sb 5p": 38, "S 3p": 20, "Mn 3d": 4, "Ag 4d": 3, "Sb 5s": 1, "the rest": 34}, "shares_of_the_highest_filled_state_percent": {"S 3p": 63, "Mn 3d": 18, "Ag 4d": 11, "Sb 5p": 2, "Sb 5s": 1, "the rest": 3}, "shares_of_the_lowest_empty_state_percent": {"Sb 5p": 43, "S 3p": 19, "Mn 3d": 3, "Ag 4d": 3, "Sb 5s": 1, "the rest": 31}}, "ground_state": {"method": "r²SCAN", "program": "our DFT code", "energy_above_hull_meV_per_atom": 17, "magnetic_order": "antiferromagnetic"}, "notes_on_the_results": {"notes": ["Part of Sb 5p lies far down, among the s bands, which pull its lower mark down to −12.1 eV, and can pull its centre too, which comes out at −4.52 eV, so neither is given as a value.", "The remaining notes are on the crystal's structure and ground state.", "Without a U, the gap in r²SCAN of a compound with moments on an open d shell can be several times too narrow."]}, "run_times": {"this_property": ["Our DFT code, r²SCAN single point with density of states (26 atoms, 36 k-points, 378-point k-mesh for the density of states, spin-polarised): 3.7 min on 16 vCPUs (AMD EPYC)."]}}